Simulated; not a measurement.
{"formula": "CaAu5Al", "space_group": "I-4m2", "property": "band gap", "method": {"name": "HSE06, without phonons or spin–orbit coupling", "program": "dft", "known_error": "In our tests HSE06 closed several narrow gaps, of up to 0.3 eV, and an optical one of 0.75 eV. A zero can also be false where the real crystal has a lower symmetry."}, "values": {"band_gap_eV": 0.0, "band_gap_with_spin_orbit_eV": null}, "structure": {"cell": {"a": 7.071, "c": 5.288}, "sites": [["Ca", "2a", 0, 0, 0], ["Au", "2c", 0, 0.5, 0.25], ["Au", "8g", 0.3021, 0.3021, 0], ["Al", "2d", 0, 0.5, 0.75]], "relaxed_in": "r²SCAN", "starting_structure": "a calculated one, made by putting other elements into a structure from the Materials Project or the Crystallography Open Database and relaxing it with the learned potential PET-OMat"}, "ground_state": {"method": "r²SCAN", "program": "dft", "energy_above_hull_meV_per_atom": 13, "band_gap_eV": 0.0, "band_gap_with_spin_orbit_eV": 0.0, "magnetic_order": "none"}, "notes_on_the_results": {"notes": ["HSE06 with spin–orbit coupling wasn't run, since so plain a metal would have no gap with it either."]}, "run_times": {"this_property": ["HSE06 single point with band energies (7 atoms, 5×5×5 k-mesh, bands at 9 k-points): 29 s on 16 vCPUs (AMD EPYC)."]}}